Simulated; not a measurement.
{"film": "IrAl", "face": "IrAl(110)", "precursor": "IrCl(CO)3", "co_reactants": ["AlH(CH3)2"], "about": "A calculated cycle of thermal atomic layer deposition (ALD), in growth on one face of the film itself, so it says nothing of nucleation on another material. Its values are calculated, and use a measurement only where they say so. The precursor and the process may never have been tried, and volatility wasn't calculated. * marks an adsorbed species, (g) a gas and (s) a solid. Formulas show which atoms are joined, and no multiple bonds.", "caveat": "In rev-vdW-DF2's tests of this slab with Cl, CO and an adatom, a finer k-mesh than the energies' moved an energy of adsorption by up to 0.04 eV (2.2%), a wider cell (where the site was the same) by 0.02 eV (1.0%), and more held layers by 0.08 eV (4.1%), where the percentages are of those energies' mean size.", "series": ["Thermal ALD on IrAl(110) with AlH(CH3)2, in which the metal's precursor changes", "Thermal ALD on IrAl(110) from IrCl(CO)3, in which the co-reactant changes", "Thermal ALD from IrCl(CO)3 and AlH(CH3)2, in which the film or its face changes"], "conditions": "IrCl(CO)3 at 10 Pa for 2 s, then AlH(CH3)2 at 100 Pa for 10 s, each followed by 5 s in vacuum. Single AlH(CH3)2 units are in equilibrium with larger molecules, which are taken to land as such units with no barrier.", "method": {"slab": "The slab was cut from the crystal at rev-vdW-DF2's lattice (a = 3.006 Å), and is 6.5 Å thick, with its lowest 50% of atoms held and Al and Ir outermost. In rev-vdW-DF2 it had the lowest surface energy, by only 1 to 3%, of 8 endings of 5 low-index faces that aren't polar, each in its smallest cell, at chemical potentials midway between those of the film's equilibria with its two neighbouring solids.", "dft": "Plane-wave PAW DFT in our DFT code. Each adsorbed fragment and each step was calculated alone on a slab about 11 to 14 Å wide. Learned potentials proposed poses and paths, and rev-vdW-DF2 gave the structures and the adsorbates' harmonic vibrations. r²SCAN+rVV10, optB88-vdW and RPBE are single points on those. optB88-vdW is close kin to rev-vdW-DF2, so their agreement shows little. RPBE has no dispersion, and can leave a molecule unbound on those structures, which acts as a false barrier to its landing, so its kinetics means little for bulky precursors.", "network": "The steps were listed by rule: the loss of each ligand, the scissions of small fragments, chosen transfers of H and of ligands, and the ways to volatile products. A step outside that list may be faster. A metal complex or silane that any of our cycles doses is taken only in the pose in which it lands, even where a step makes it on the face. Some have a form that is lower by 0.2 to about 2 eV, so such a step can be far too slow. No step here joins C* to C2*, which can matter. The co-reactant by itself runs on all this cycle's steps, which depend on the precursor's ligands, so its own deposit, and whether growth counts as self-limited, can differ greatly between cycles on one face.", "rates": "Harmonic transition-state theory, on the adsorbates' own modes less a saddle's lowest, with those under 50 cm⁻¹ raised to that, and ideal gases with their full entropy. There's no tunnelling, and equivalent paths count once. Diffusion and a molecule's landing in its adsorbed state are assumed to have no barrier. An atom joins or leaves a solid, with no barrier, as a bare adatom. On a flat face a lone one usually lies well above the solid, so the last ligand may leave more easily at a real step or island. A metal atom can also do so with one of the face's O, as at a kink, and in a further run with one halogen. Either can give etching, which may or may not be real. Where DFT's layers of a compound film's own elements, or of Al or Zn, gather into islands, atoms also pass straight between those and the solids, which can speed etching as well as growth, though a step's values are a lone adatom's. Other atoms first have to leave theirs.", "simulation": "Our own mean-field rate equations, with 15 sites a nm² and nothing fitted to measurements, ran from the clean face for up to 100 cycles. Residues can go on building up for thousands, so even a growth that isn't marked as still changing may later fall, or stop. By-products never return, one with a metal, Si or B but no C or H leaves no faster than its vapour pressure in that functional allows (where it isn't also a reactant, and the calculated solids and 100 Pa of O2 can make it up; RPBE's is often many powers of ten above the others', and can give false etching), and the face keeps its structure. In a cycle, residues stay on top and block the face, and a solid that their chemical potentials favour is only noted. The precursor was also run by itself, on the steps that all its cycles on this face share, and once more with its metal's carbides, nitrides, oxides and phosphides free to grow and one atomic layer of the film within reach. Any carbon of its own can also become graphite, with no barrier, in a third such run, and in no other. In those three its own O, and its N except on a nitride, are crowded as its other fragments are. No other solid has a surface of its own, so the model can miss the growth of an oxide that ends a real window. The cycles ended sooner only where they repeated exactly, or were very slow to integrate. Any others are marked as still changing if their deposit varied by over 5% plus 0.005 atoms a nm² in the last 30, unless they swing. A swing's mean can depend on the time steps. The metal and each calculated compound of the film's two elements can grow, with no barrier to nucleation or to mixing, though a bare metal atom reaches a compound only through its pure solid, and one atomic layer of the earlier film can react in each cycle, or in the whole of a reactant's run by itself. Many windows rest on that depth. Bare foreign adatoms that are under 1e-20 a site name no solid, unless the face also holds islands of them, or bare carbon chains. A gas whose solids weren't calculated is assumed to have another halide's vapour pressure: IrCl3 takes IrI3's. In rev-vdW-DF2 at 300 °C, 37 pairs of one metal's like chlorides, bromides and iodides, of which at least one was under 100 Pa, differed by a mean 0.8 powers of ten (6% of the free energy of vaporisation), and Mo's and Rh's fluorides by up to 4.", "crowding": "A fragment's binding weakens as in DFT's layers of it, or of one with the same two or more atoms other than H, and steeply beyond the densest, which a small cell can make too sharp for a large ligand. Any other, and NH3, is raised by the layer's spreading pressure times its van der Waals footprint, and if it's volatile by at most its binding. Any attraction in DFT's layers is left out, unless single atoms gather into islands. A gas with a calculated vapour pressure counts as volatile above 1e-4 Pa, a sharp switch that can itself start or stop the growth. Only this cycle's own layers lend their curves, so another cycle on this face may crowd the same fragment differently. A molecule that may lie on top of the layer takes almost no room, so one that evaporates slowly can pile up past a layer. A metal complex's saddle is raised as its reactants are, and any other by the mean of its two sides. There are no hydrogen bonds between unlike species, so NH3 and H2O are hindered too much. In 5678 of our rev-vdW-DF2 calculations of a fragment or a saddle in a layer of another, made after this rule was chosen, the mean rise was 0.52 eV, and 0.80 eV by this rule, whose mean error was 0.50 eV (77% of the rises' mean size). 40% of those layers were of O, CO, Cl or F, and 75% on pure metals. A full layer can jam, since a step's products need their whole size in it, which can give a false lack of growth. Growth can be very sensitive to those sizes: making one residue 7% smaller cut one cycle's a hundredfold, and giving fragments that differ only in H their own sizes, in place of one, moved some onsets by over 200 K, in several functionals alike. The model also assumes that H crowds only H, that bare metal atoms crowd only each other, that a co-reactant's own O, N, halogen, Si, B, Al or Zn species crowd only each other (but for O beside a halide or oxide precursor), and that all the rest crowd each other. In DFT's layers those groups do crowd each other. The assumption stands in for a real layer's defects and for reactions on top of it, so the groups' amounts can add up to more than a real face holds. One further run has a single group."}, "checks_against_measurements": ["This model missed our pass mark against published processes (70% of each outcome right, and temperatures within 50 K, better than guessing their median and 75% in order). So did an earlier version, whose cases guided its changes. It ran at its own doses, on flat faces, and is fitted to no case, but wasn't built blind to any. Growth counted, self-limited or not, at any temperature that the paper tried, unless one foreign solid stayed favoured. The figures are rev-vdW-DF2's. Its new cases are too few for a pass. Of 6 processes that grew the metal, it grew it in 3, but all of those are just old cases with one more dose. In 6 that grew an oxide or a nitride, it grew no metal, but nothing else either. For 7 precursors, its temperatures of decomposition were a mean 219 K from the published ones (42% of the absolute temperature; +162 K with its sign), or 120 K (23%; +40 K) if their carbon can become graphite, against 85 K for guessing their median. Many of the published ones are only upper bounds, and one is disputed. On the old cases, which are no test of the changes, it grew the metal in 19 of the 24 that did (RPBE in 4, and rev-vdW-DF2 in 2 if every adsorbate crowds every other), and wrongly in 3 of the 11 that didn't. It was off by 78 K (16%; +58 K) in 18 lowest reported temperatures of growth, against 47 K for guessing, and by 267 K (50%; +255 K) in 8 of decomposition, or 126 K (24%; +37 K) with graphite, against 86 K. Temperatures outside 50 to 650 °C count as those ends, and without graphite 9 of the 15 precursors didn't decompose below 650 °C. Most of the processes that grew the metal burn the ligands of Ru, Rh or Ir, and none confirms the model's growth from a chloride, or of a silicide or an aluminide.", "Against the tabulated enthalpies of 26 whole reactions of 12 precursors (halides, carbonyls and RuO₄), for each molecule of precursor, the mean absolute error was 1.57 eV (47% of the mean size) in rev-vdW-DF2, 1.59 (47%) in r²SCAN+rVV10, 1.94 (57%) in optB88-vdW and 1.76 (52%) in RPBE. Every one was too far uphill in every method, so the methods' spread doesn't show this error. VASP repeated three of them in all but RPBE, and was a further 0.05 to 0.36 eV uphill (2% to 13% of the error). In rev-vdW-DF2, 93 differences between them of over 0.3 eV (5.1 on average) were 15% off, and 95% had the right sign. So rev-vdW-DF2 missed our pass mark (0.5 eV and 15%). For 3 that burn two precursors' ligands, the mean absolute error was 5.53 eV (8.9% of the mean size) in rev-vdW-DF2, 4.46 (7.1%) in r²SCAN+rVV10, 5.67 (9.1%) in optB88-vdW and 4.88 (7.8%) in RPBE. So rev-vdW-DF2 missed our pass mark (the same).", "Against 15 barriers of small molecules on Ru, Rh, Ir and NiAl, derived from measurements (three are those of functionals that match molecular beams, one of them RPBE), the mean absolute error was 0.41 eV (46% of the mean size) in rev-vdW-DF2, 0.50 (55%) in r²SCAN+rVV10, 0.35 (39%) in optB88-vdW and 0.16 (18%) in RPBE. On average rev-vdW-DF2 put the 7 from the gas 0.56 eV (77%) too low, the 5 splittings on the surface 0.29 eV (31%) too low and the 3 recombinations 0.28 eV (22%) too high. In rev-vdW-DF2, 29 differences between them of over 0.2 eV (0.87 on average) were 58% off, and 86% had the right sign. So rev-vdW-DF2 missed our pass mark (0.2 eV and 25%, with differences under 50% off and 85% right in sign). RPBE met it. Trends between faces are barely tested. No measured case had a halogen, a precursor or a large ligand, or was on Mo or a silicide.", "Against 9 binding energies of H, O and small molecules on Ru, Rh and Ir, derived from measurements, the mean absolute error was 0.33 eV (29% of the mean size) in rev-vdW-DF2, 0.49 (43%) in r²SCAN+rVV10, 0.33 (29%) in optB88-vdW and 0.29 (25%) in RPBE. In rev-vdW-DF2, all of them were too strong. RPBE's error is mostly that of NH₃ and two alkanes, which it binds too weakly or not at all. In rev-vdW-DF2, 7 differences between them of over 0.2 eV (0.61 on average) were 25% off, and 100% had the right sign. So rev-vdW-DF2 missed our pass mark (0.2 eV and 25%, with differences under 50% off and 85% right in sign). Trends between faces are barely tested. No measured case had a halogen, a precursor or a large ligand, or was on Mo or a compound."], "this_network": {"fragments": 68, "steps": {"with a saddle": 99, "with no saddle on their lowest proposed path": 6, "with an estimated top": 8, "dropped, since a fragment of theirs falls apart by itself": 1, "left out for want of a value": 1}, "layers": 15, "left_out": ["HCl* + O* → OH* + Cl*"]}, "how_steps_are_given": "Each functional's list is the reaction energy and the barrier (electronic, in eV), and log10 of the rate constant per second at 200, 300 and 400 °C. All are for the bare face, and count from reactants that lie apart, so crowding changes them. A rate is the constant times each reactant's coverage, and a landing's is for one site at its dose's pressure. The bonds and the prefactor are rev-vdW-DF2's, and the prefactor goes with the electronic barrier at 300 °C. The lists of fastest steps rank only scissions, chosen transfers and desorption, and not additions or most other reverse steps, which may be faster.", "cycle": {"simulation": "rev-vdW-DF2's at 200 °C", "outcome": "self-limited growth, off the film's composition, with solid C favoured", "its last cycle's balance for each Ir atom, to two figures, without traces but with side reactions, which an endless supply of gas can make huge": "IrCl(CO)3(g) + 0.26 [AlH(CH3)2]2(g) + 0.11 AlH(CH3)2(g) → 0.99 Ir(s) + 0.052 Al(CH3)3(g) + 0.26 Al(CH3)2Cl(g) + 0.18 Al(CH3)Cl2(g) + 0.1 AlCl3(g) + 0.094 C2H2(g) + 3 CO(g) + 0.37 H2(g) + 0.2 CH4(g)", "route": "One closed route along that cycle's net flows, for one unit of Ir. Others run beside it, so its net reaction needn't be the balance.", "net": {"reaction": "IrCl(CO)3(g) + 1/4 [AlH(CH3)2]2(g) → Ir(s) + 1/2 Al(CH3)Cl2(g) + 3 CO(g) + 1/2 CH4(g)", "electronic energy, and free energy at 200, 300 and 400 °C with each gas at 1 bar, in eV": {"rev-vdW-DF2": [0.66, -1.23, -1.6, -1.96], "r²SCAN+rVV10": [0.71, -1.18, -1.55, -1.91], "optB88-vdW": [0.67, -1.22, -1.58, -1.94], "RPBE": [0.76, -1.13, -1.5, -1.86]}, "agreement": "The functionals agree on the sign at 300 °C, where they differ by up to 0.10 eV, or 6% of its mean size.", "by_other_methods": {"about": "Enthalpy at 298 K, partly from measurement. The gases and the solid's free atoms are in each method, in Gaussians, with rev-vdW-DF2's vibrations. The atoms condense by their elements' measured enthalpies of sublimation (CRC Handbook, 2000), and a compound forms from its elements in rev-vdW-DF2. It has no spin–orbit coupling, whose lowering of a heavy atom would put deposition further downhill. No rate or simulation uses it. Against the tabulated enthalpies of 12 reductions of gaseous halides and oxides by H₂, the mean absolute error was 0.46 eV (20% of the mean size) in ωB97M-V, 0.55 (23%) in ωB97M(2) and 0.35 (15%) in CCSD(T). So ωB97M-V missed our pass mark (0.5 eV and 15%). On the 26 reactions by which the slabs' methods were checked, the mean absolute error was 0.72 eV (21% of the mean size) in ωB97M-V, 0.85 (25%) in ωB97M(2) and 0.32 (9.4%) in CCSD(T). On the 3 that burn ligands, the mean absolute error was 1.68 eV (2.7% of the mean size) in ωB97M-V, 1.68 (2.7%) in ωB97M(2) and 0.32 (2.1%) in CCSD(T) (on the 1 that gave a value). No scored case had Rh or Ir.", "enthalpy_at_25_°C_eV": {"CCSD(T)": 0.02, "ωB97M-V": -0.22, "ωB97M(2)": 0.54}}}, "doses": [{"dose": "IrCl(CO)3", "sum": "IrCl(CO)3(g) + 1/2 Al(CH3)* → Ir(s) + 1/2 Al(CH3)Cl2(g) + 3 CO(g)", "steps": [{"step": "IrCl(CO)3(g) → IrCl(CO)3*", "rev-vdW-DF2": [-3.05, 0.0, 3.7, 3.6, 3.6], "r²SCAN+rVV10": [-3.49, 0.0, 3.7, 3.6, 3.6], "optB88-vdW": [-2.91, 0.0, 3.7, 3.6, 3.6], "RPBE": [-1.36, 0.0, 3.7, 3.6, 3.6]}, {"step": "IrCl(CO)3* → Ir(CO)3* + Cl*", "note": "Its lowest proposed path had no saddle. Any further barrier is the height of a pose on that path over the lowest one.", "rev-vdW-DF2": [-0.59, 0.0, 13.0, 13.1, 13.1], "r²SCAN+rVV10": [-0.55, 0.0, 13.0, 13.1, 13.1], "optB88-vdW": [-0.61, 0.0, 13.0, 13.1, 13.1], "RPBE": [-0.77, 0.0, 13.0, 13.1, 13.1], "log10_prefactor": 13.1}, {"step": "Ir(CO)3* → Ir(CO)2* + CO*", "rev-vdW-DF2": [-0.51, 0.12, 11.4, 11.6, 11.8], "r²SCAN+rVV10": [-0.62, 0.09, 11.7, 11.9, 12.0], "optB88-vdW": [-0.56, 0.11, 11.5, 11.7, 11.9], "RPBE": [-0.68, 0.1, 11.6, 11.8, 12.0], "bonds_at_the_saddle": "Ir–C 2.55 Å", "log10_prefactor": 12.7}, {"step": "Ir(CO)2* → Ir(CO)* + CO*", "rev-vdW-DF2": [0.03, 0.57, 6.6, 7.6, 8.3], "r²SCAN+rVV10": [0.0, 0.54, 6.9, 7.8, 8.5], "optB88-vdW": [0.04, 0.63, 5.9, 7.1, 7.8], "RPBE": [0.02, 0.74, 4.8, 6.1, 7.0], "bonds_at_the_saddle": "Ir–C 2.59 Å", "log10_prefactor": 12.6}, {"step": "Ir(CO)* → Ir* + CO*", "rev-vdW-DF2": [0.16, 0.66, 5.6, 6.8, 7.7], "r²SCAN+rVV10": [0.14, 0.62, 6.0, 7.2, 8.0], "optB88-vdW": [0.18, 0.73, 4.9, 6.2, 7.2], "RPBE": [0.21, 0.85, 3.6, 5.1, 6.2], "bonds_at_the_saddle": "Ir–C 2.38 Å", "log10_prefactor": 12.6}, {"step": "Al(CH3)* + Cl* → Al(CH3)Cl*", "times": "1/2", "rev-vdW-DF2": [-0.1, 0.09, 10.8, 11.0, 11.1], "r²SCAN+rVV10": [-0.02, 0.12, 10.5, 10.8, 10.9], "optB88-vdW": [-0.18, 0.05, 11.3, 11.4, 11.4], "RPBE": [-0.16, 0.09, 10.8, 11.0, 11.1], "bonds_at_the_saddle": "Al–Cl 2.67 Å", "log10_prefactor": 11.8}, {"step": "Al(CH3)Cl* + Cl* → Al(CH3)Cl2*", "times": "1/2", "rev-vdW-DF2": [-0.04, 0.21, 10.4, 10.8, 11.1], "r²SCAN+rVV10": [-0.03, 0.1, 11.6, 11.7, 11.9], "optB88-vdW": [-0.08, 0.23, 10.1, 10.6, 10.9], "RPBE": [-0.03, 0.29, 9.6, 10.1, 10.5], "bonds_at_the_saddle": "Al–Cl 4.05 Å", "log10_prefactor": 12.6}, {"step": "Al(CH3)Cl2* → Al(CH3)Cl2(g)", "times": "1/2", "rev-vdW-DF2": [1.94, 1.94, -2.6, 0.8, 3.2], "r²SCAN+rVV10": [2.15, 2.15, -4.8, -1.0, 1.6], "optB88-vdW": [1.94, 1.94, -2.6, 0.8, 3.2], "RPBE": [0.93, 0.93, 8.2, 9.7, 10.8], "log10_prefactor": 17.9}, {"step": "CO* → CO(g)", "times": "3", "rev-vdW-DF2": [2.19, 2.19, -6.7, -2.8, -0.1], "r²SCAN+rVV10": [2.42, 2.42, -9.0, -4.7, -1.7], "optB88-vdW": [2.11, 2.11, -5.8, -2.0, 0.6], "RPBE": [1.85, 1.85, -3.1, 0.2, 2.5], "log10_prefactor": 16.5}, {"step": "Ir* → Ir(s)", "reaction_energy_eV": {"rev-vdW-DF2": -1.71, "r²SCAN+rVV10": -1.82, "optB88-vdW": -1.55, "RPBE": -1.53}}]}, {"dose": "AlH(CH3)2", "sum": "1/4 [AlH(CH3)2]2(g) → 1/2 Al(CH3)* + 1/2 CH4(g)", "steps": [{"step": "[AlH(CH3)2]2(g) → 2 AlH(CH3)2*", "times": "1/4", "rev-vdW-DF2": [-4.16, 0.0, 4.8, 4.4, 2.9], "r²SCAN+rVV10": [-4.7, 0.0, 4.9, 4.8, 4.2], "optB88-vdW": [-3.99, 0.0, 4.8, 4.5, 3.1], "RPBE": [-2.91, 0.0, 4.7, 3.1, 1.5]}, {"step": "AlH(CH3)2* → Al(CH3)2* + H*, with no saddle by assumption", "times": "1/2", "note": "Many starts of AlH(CH3)2* fell apart as they relaxed on the learned potential PET-MAD, so the simulation lets it split and rejoin with no saddle, beside any path that has one. DFT didn't test that.", "reaction_energy_eV": {"rev-vdW-DF2": -0.04, "r²SCAN+rVV10": -0.11, "optB88-vdW": 0.06, "RPBE": 0.06}}, {"step": "Al(CH3)2* → Al(CH3)* + CH3*", "times": "1/2", "rev-vdW-DF2": [-0.39, 0.22, 11.0, 11.3, 11.6], "r²SCAN+rVV10": [-0.37, 0.15, 11.7, 11.9, 12.1], "optB88-vdW": [-0.41, 0.28, 10.4, 10.8, 11.1], "RPBE": [-0.46, 0.29, 10.2, 10.7, 11.0], "bonds_at_the_saddle": "Al–C 3.54 Å", "log10_prefactor": 13.2}, {"step": "CH3* + H* → CH4*", "times": "1/2", "rev-vdW-DF2": [0.08, 0.73, 4.5, 5.8, 6.8], "r²SCAN+rVV10": [0.18, 0.71, 4.7, 6.0, 6.9], "optB88-vdW": [0.0, 0.77, 4.1, 5.5, 6.5], "RPBE": [-0.23, 0.7, 4.7, 6.1, 7.0], "bonds_at_the_saddle": "C–H 1.48 Å", "log10_prefactor": 12.3}, {"step": "CH4* → CH4(g)", "times": "1/2", "rev-vdW-DF2": [0.12, 0.12, 11.6, 11.6, 11.6], "r²SCAN+rVV10": [0.14, 0.14, 11.4, 11.5, 11.5], "optB88-vdW": [0.16, 0.16, 11.3, 11.3, 11.4], "RPBE": [-0.05, 0.0, 13.0, 13.1, 12.9], "log10_prefactor": 12.7}]}]}, "competing_reactions": {"fastest_steps_of_each_reactant_and_ligand": {"IrCl(CO)3*": [{"step": "IrCl(CO)3* + Al* → Ir(CO)3* + AlCl*", "note": "Its top isn't a converged saddle, but is held where a learned potential's was.", "rev-vdW-DF2": [-1.62, 0.05, 13.0, 13.1, 13.1], "r²SCAN+rVV10": [-1.69, 0.14, 12.1, 12.4, 12.6], "optB88-vdW": [-1.69, 0.02, 13.0, 13.1, 13.1], "RPBE": [-2.17, 0.0, 13.0, 13.1, 13.1], "log10_prefactor": 13.6}, {"step": "IrCl(CO)3* → Ir(CO)3* + Cl*", "values": "as above"}, {"step": "IrCl(CO)3* → Ir(CO)2* + CO* + Cl*, with no saddle by assumption", "note": "Many starts of IrCl(CO)3* fell apart as they relaxed on the learned potential PET-MAD, so the simulation lets it split and rejoin with no saddle, beside any path that has one. DFT didn't test that.", "reaction_energy_eV": {"rev-vdW-DF2": -1.09, "r²SCAN+rVV10": -1.17, "optB88-vdW": -1.17, "RPBE": -1.45}}, {"step": "IrCl(CO)3* → IrCl(CO)3(g)", "rev-vdW-DF2": [3.05, 3.05, -13.1, -7.6, -3.7], "r²SCAN+rVV10": [3.49, 3.49, -17.7, -11.4, -6.9], "optB88-vdW": [2.91, 2.91, -11.6, -6.3, -2.6], "RPBE": [1.36, 1.36, 4.9, 7.4, 9.0], "log10_prefactor": 19.3}], "AlH(CH3)2*": [{"step": "AlH(CH3)2* → Al(CH3)2* + H*, with no saddle by assumption", "values": "as above"}, {"step": "AlH(CH3)2* → Al(CH3)2* + H*", "rev-vdW-DF2": [-0.04, 0.31, 10.5, 11.0, 11.4], "r²SCAN+rVV10": [-0.11, 0.34, 10.2, 10.7, 11.1], "optB88-vdW": [0.06, 0.33, 10.3, 10.8, 11.2], "RPBE": [0.06, 0.31, 10.4, 11.0, 11.3], "bonds_at_the_saddle": "Al–H 3.62 Å", "log10_prefactor": 13.7}, {"step": "AlH(CH3)2* → AlH(CH3)* + CH3*", "rev-vdW-DF2": [-0.35, 0.36, 8.0, 8.6, 9.1], "r²SCAN+rVV10": [-0.43, 0.28, 8.9, 9.4, 9.7], "optB88-vdW": [-0.26, 0.42, 7.4, 8.1, 8.7], "RPBE": [-0.32, 0.5, 6.5, 7.4, 8.1], "bonds_at_the_saddle": "Al–C 2.71 Å", "log10_prefactor": 11.8}, {"step": "AlH(CH3)2* → AlH(CH3)2(g)", "rev-vdW-DF2": [2.85, 2.85, -12.7, -7.6, -4.0], "r²SCAN+rVV10": [3.22, 3.22, -16.6, -10.8, -6.8], "optB88-vdW": [2.78, 2.78, -11.9, -6.9, -3.4], "RPBE": [2.13, 2.13, -5.0, -1.2, 1.4], "log10_prefactor": 17.5}], "CO*": [{"step": "CO* → CO(g)", "values": "as above"}, {"step": "CO* → C* + O*", "rev-vdW-DF2": [1.5, 2.81, -17.1, -12.0, -8.4], "r²SCAN+rVV10": [1.54, 3.0, -19.1, -13.7, -9.8], "optB88-vdW": [1.4, 2.82, -17.2, -12.1, -8.5], "RPBE": [2.09, 3.19, -21.1, -15.4, -11.3], "bonds_at_the_saddle": "C–O 1.79 Å", "log10_prefactor": 12.7}], "CH3*": [{"step": "CH3* → CH2* + H*", "rev-vdW-DF2": [-0.05, 0.48, 8.1, 8.8, 9.3], "r²SCAN+rVV10": [-0.17, 0.39, 9.1, 9.6, 10.0], "optB88-vdW": [0.07, 0.62, 6.6, 7.6, 8.2], "RPBE": [0.08, 0.59, 7.0, 7.8, 8.5], "bonds_at_the_saddle": "C–H 1.55 Å", "log10_prefactor": 13.0}, {"step": "CH3* → CH3(g)", "rev-vdW-DF2": [2.04, 2.04, -4.9, -1.3, 1.1], "r²SCAN+rVV10": [1.93, 1.93, -3.6, -0.3, 2.0], "optB88-vdW": [1.99, 1.99, -4.3, -0.9, 1.5], "RPBE": [1.58, 1.58, 0.1, 2.8, 4.6], "log10_prefactor": 16.6}]}, "the_precursor_alone": {"about": "One dose and purge of the precursor on the clean face at 400 °C, in rev-vdW-DF2's simulation.", "gases_given_off_less_taken_up_per_nm2": {"CO(g)": 490, "IrCl(CO)3(g)": -160, "Cl2(g)": 66, "AlCl3(g)": 7.5}, "left_on_each_nm2": {"Cl*": 7.8, "Ir*": 0.068}, "doubt": "For its gases to leave at 400 °C, the model's crowding has to weaken their binding: Cl2's by at least 1.6 eV. On a real face they may stay, or react in another way.", "one_of_its_routes": "IrCl(CO)3(g) → Ir(s) + 1/2 Cl2(g) + 3 CO(g)", "steps": [{"step": "IrCl(CO)3(g) → IrCl(CO)3*", "values": "as above"}, {"step": "IrCl(CO)3* → IrCl(CO)2* + CO*", "note": "In DFT further bonds parted beyond its top.", "rev-vdW-DF2": [-0.76, 0.12, 12.0, 12.2, 12.4], "r²SCAN+rVV10": [-0.87, 0.15, 11.6, 11.9, 12.2], "optB88-vdW": [-0.75, 0.07, 12.5, 12.6, 12.7], "RPBE": [-1.03, 0.0, 13.0, 13.1, 13.1], "bonds_at_the_saddle": "Ir–C 2.97 Å", "log10_prefactor": 13.2}, {"step": "IrCl(CO)2* → IrCl(CO)* + CO*", "rev-vdW-DF2": [-0.68, 0.12, 11.2, 11.5, 11.6], "r²SCAN+rVV10": [-0.74, 0.07, 11.8, 11.9, 12.0], "optB88-vdW": [-0.72, 0.12, 11.3, 11.5, 11.7], "RPBE": [-0.74, 0.11, 11.4, 11.6, 11.7], "bonds_at_the_saddle": "Ir–C 2.59 Å", "log10_prefactor": 12.5}, {"step": "IrCl(CO)* → IrCl* + CO*", "rev-vdW-DF2": [-0.02, 0.98, 2.5, 4.3, 5.5], "r²SCAN+rVV10": [-0.02, 0.96, 2.7, 4.4, 5.7], "optB88-vdW": [-0.02, 1.03, 2.0, 3.8, 5.2], "RPBE": [-0.2, 1.13, 0.9, 3.0, 4.4], "bonds_at_the_saddle": "Ir–C 2.47 Å", "log10_prefactor": 12.9}, {"step": "IrCl* → Ir* + Cl*", "rev-vdW-DF2": [0.55, 0.64, 5.7, 6.9, 7.7], "r²SCAN+rVV10": [0.6, 0.66, 5.5, 6.7, 7.6], "optB88-vdW": [0.54, 0.64, 5.7, 6.9, 7.7], "RPBE": [0.74, 0.83, 3.7, 5.2, 6.3], "bonds_at_the_saddle": "Ir–Cl 3.01 Å", "log10_prefactor": 12.5}, {"step": "CO* → CO(g)", "times": "3", "values": "as above"}, {"step": "2 Cl* → Cl2(g)", "times": "1/2", "note": "No minimum was found for Cl2*, whose pieces stand for it.", "rev-vdW-DF2": [3.77, 3.77, -24.6, -17.7, -12.9], "r²SCAN+rVV10": [4.15, 4.15, -28.6, -21.0, -15.7], "optB88-vdW": [3.78, 3.78, -24.7, -17.8, -13.0], "RPBE": [2.97, 2.97, -16.0, -10.7, -6.9], "log10_prefactor": 15.4}, {"step": "Ir* → Ir(s)", "values": "as above"}]}, "by_thermodynamics": {"about": "Each reactant's most favourable overall reaction by itself or with the film, whatever its rate, among the calculated solids and this network's gases, by rev-vdW-DF2's free energy at 300 °C.", "IrCl(CO)3": {"reaction": "7/3 IrAl(s) + IrCl(CO)3(g) → Al2O3(s) + 1/3 AlCl3(s) + 10/3 Ir(s) + 3 C(s)", "electronic energy, and free energy at 200, 300 and 400 °C with each gas at 1 bar, in eV": {"rev-vdW-DF2": [-9.24, -7.57, -7.24, -6.91], "r²SCAN+rVV10": [-9.87, -8.2, -7.87, -7.54], "optB88-vdW": [-9.68, -8.01, -7.68, -7.35], "RPBE": [-5.72, -4.05, -3.72, -3.39]}, "agreement": "The functionals agree on the sign at 300 °C, where they differ by up to 4.15 eV, or 63% of its mean size."}, "AlH(CH3)2": {"reaction": "1/2 IrAl(s) + AlH(CH3)2(g) → 1/2 IrAl3(s) + 1/4 C(s) + 7/4 CH4(g)", "electronic energy, and free energy at 200, 300 and 400 °C with each gas at 1 bar, in eV": {"rev-vdW-DF2": [-1.92, -1.93, -1.95, -1.97], "r²SCAN+rVV10": [-2.09, -2.1, -2.12, -2.14], "optB88-vdW": [-1.79, -1.79, -1.82, -1.84], "RPBE": [-1.88, -1.88, -1.91, -1.93]}, "agreement": "The functionals agree on the sign at 300 °C, where they differ by up to 0.30 eV, or 15% of its mean size."}}, "decomposition_in_the_gas": {"method": "Single points in Gaussian bases in our DFT code, on PBE0-D3(BJ) structures, for the single steps that a search with the learned potential OrbMol-v2 found likeliest. Saddles have transition-state theory's rates, and bonds that break without one a ceiling, from rejoining at every collision. The rates are for 10 Pa of the vapour in 100 Pa of N2, and are forward ones alone, so less is lost where the products rejoin. Surfaces, chains and routes of several steps aren't counted, and can be far faster. Against 5 measured rates of silanes' and aluminium alkyls' eliminations at high pressure, the rates were off by a mean factor of 18.1 in ωB97M-V, 19.8 in PBE0-D3(BJ) and 86.0 in r²SCAN-D4. As free-energy barriers, in ωB97M-V, 8 differences between them of over 0.2 eV (0.68 on average) were 29% off, and 100% had the right sign. So ωB97M-V missed our pass mark (tenfold, with differences under 50% off and 85% right in sign). No transition metal's rate was checked, nor the slowing at low pressure. These rates aren't in the simulation.", "IrCl(CO)3": {"fastest_at_400_°C": "IrCl(CO)3 → IrCl(CO)2 + CO", "log10 of a ceiling on the calculated channels' forward rate per second at 200, 300 and 400 °C": {"ωB97M-V": [0.7, 2.7, 3.9], "PBE0-D3(BJ)": [-0.1, 2.1, 3.5], "r²SCAN-D4": [0.0, 2.2, 3.6], "ωB97M(2)": [0.2, 2.4, 3.7], "CCSD(T)": [1.0, 2.9, 4.1]}}, "AlH(CH3)2": {"fastest_at_400_°C": "AlH(CH3)2 → AlH(CH3) + CH3", "log10 of a ceiling on the calculated channels' forward rate per second at 200, 300 and 400 °C": {"ωB97M-V": [-20.9, -14.0, -9.5], "PBE0-D3(BJ)": [-19.9, -12.5, -7.8], "r²SCAN-D4": [-18.8, -11.5, -6.9], "ωB97M(2)": [-21.1, -13.9, -9.3], "CCSD(T)": [-20.2, -13.2, -8.7]}, "notes_on_the_results": {"doubts": ["The splitting of Al2H2(CH3)4 or Al3H3(CH3)6 isn't counted as decomposition. In ωB97M-V, under 0.1% of the formula units in 10 Pa are single AlH(CH3)2 at 100 °C, and 99.9% at 400 °C. The total lacks their reactions with each other, and the oligomers' own channels."]}}}}, "simulated_growth": {"about": "Simulated every 25 °C. Growth is the metal's atoms a nm² in the last cycle, and counts from 0.15. It's unlimited, as in chemical vapour deposition, if it's over 30 or if a dose of the precursor by itself still deposits over a quarter as much after 200 to 1,900 s of it, on the shared steps, which lack any traps or routes that this cycle's add. That deposit may then still be changing, by tenfold or more. What one reactant deposits otherwise is named at about that share, and etching is a net loss of the metal. Such rates assume an endless supply of gas. Self-limited growth needn't be saturated, since the cycle may clear the residues that stop a reactant by itself. A window is where growth is self-limited, the metal's share of the deposit is within 9 at.% of the film's, the precursor doesn't go on depositing with its residues, and no foreign solid is named. One is named only if it's favoured at the end of every dose (in unlimited growth, of the precursor's), among the elements and the incomplete set of compounds, nearly all binary, that were calculated. The face also has to hold over one atom a nm² of each of its foreign elements, even if only in whole ligands, so a solid may be favoured within a window too. Of several, the one that gains most for each of its atoms is named, though another may be more stable. Where the cycles swing, and no solid passes that test in all of them, one that passes it in over half of them is named. All four functionals put every checked deposition from a halide, a carbonyl or RuO4 too far uphill, by about half of its enthalpy's mean size, so a lack of growth, or etching, may be false even where they agree.", "doubt": "Any metal from the precursor by itself grows at this compound face's rates, though it would soon cover the face, so such growth may be false. The precursor's carbon has no sink in the model's main runs, so any that stays shuts the face, and limits the growth by assumption. A lack of deposition by the precursor alone, or a window's upper end, is therefore no sign that it's stable. In the other limit, if its carbon can also become graphite with no barrier, which may be too easy, the precursor alone first goes on depositing at 250 °C in rev-vdW-DF2. Only bare C atoms and chains become graphite, so any other fragments can jam the face, and delay that by over 100 K. IrCl3 (which is assumed to be as volatile as IrI3) leaves as fast as its vapour pressure in the model allows at 575 to 650 °C in r²SCAN+rVV10. That rate is an upper bound, and the pressure can be several powers of ten off, so any etching, onset or end of growth there is unsure. Growth counts as self-limited at 250 to 300 °C in r²SCAN+rVV10, though it's unlimited at a lower temperature. Only thresholds tell the two apart, so it may still rise in step with the dose. At 375 °C in rev-vdW-DF2 the cycles don't settle, but swing, and their mean is given. Such swings need the model's uniform layer, and may not be real. In rev-vdW-DF2 at 350 °C a dose converts or removes nearly all of the main solid in the one layer within reach, so with a deeper reach it might go on. Near or below the simulated amounts of Cl*, DFT's layers rebuild the face or react, so their saturation is unsure, and a real face may go on reacting.", "rev-vdW-DF2": {"outcomes": {"50 °C": "no growth of IrAl", "75 °C": "no growth of IrAl, with solid C favoured", "100 °C": "self-limited growth, off the film's composition, with solid C favoured", "125 °C": "self-limited growth, with solid C favoured", "150 to 300 °C": "self-limited growth, off the film's composition, with solid C favoured", "325 °C": "unlimited growth, off the film's composition, with solid C favoured", "350 °C": "unlimited growth, off the film's composition, with solid C favoured; a dose converts or removes nearly all of the main solid within reach, so the amounts may depend on that assumed depth; the co-reactant by itself, from the clean face, goes on depositing its own metal", "375 °C": "unlimited growth, with solid C favoured; the co-reactant by itself, from the clean face, goes on depositing its own metal", "400 to 650 °C": "unlimited growth, off the film's composition, with solid C favoured; the co-reactant by itself, from the clean face, goes on depositing its own metal"}, "°C": [100, 150, 200, 250, 300, 350, 400], "Ir in a cycle": [0.17, 7.2, 23, 22, 24, 30, 76], "Al in a cycle": [0, 2.5, 0.26, 0.051, 1.2, 16, 140], "Ir from the precursor alone, with no sink for its carbon": [0, 0, 0.035, 0.45, 4.0, 26, 130], "Ir from the precursor alone, if its residues can form solids, and its carbon graphite, with no barrier": [0, 0, 0.035, 0.45, 4.0, 26, 130], "atoms from AlH(CH3)2 alone, in one dose after a long exposure of the clean face": [0, 0, 0, 0.085, 1.9, 18, 150], "where_the_layer_swings_from_cycle_to_cycle_so_that_the_last_ones'_mean_is_given": "375 °C", "C left in broken ligands by its first dose": [0, 0, 0, 0, 0, 0, 0], "at_75_°C_where_the_cycles_give_no_growth": {"left_on_each_nm2": {"Al(CH3)*": 7.8, "Ir(CO)2*": 3.7, "H*": 2.3}, "most_limiting_step": "Ir(CO)* → Ir* + CO*, in the dose and purge of AlH(CH3)2. Its barrier on the bare face is 0.66 eV. Made ten times faster both ways, it raises the growth a few cycles later from 0.023 to 0.064, the most of 17 tried that pile up no residue. Over the last 20 of 200 more cycles the mean growth is 0.064 with that haste, and 0.023 without. It makes a bare adatom, which real growth may not need."}}, "r²SCAN+rVV10": {"outcomes": {"50 to 100 °C": "no growth of IrAl, with solid C favoured", "125 to 175 °C": "self-limited growth, with solid C favoured", "200 °C": "unlimited growth, off the film's composition", "225 °C": "unlimited growth, off the film's composition, with solid C favoured", "250 to 300 °C": "self-limited growth, off the film's composition, with solid C favoured", "325 to 425 °C": "unlimited growth, off the film's composition, with solid C favoured", "450 °C": "unlimited growth, off the film's composition, with solid C favoured; the co-reactant by itself, from the clean face, goes on depositing its own metal", "475 to 500 °C": "unlimited growth, with solid C favoured; the co-reactant by itself, from the clean face, goes on depositing its own metal", "525 to 650 °C": "unlimited growth, off the film's composition, with solid C favoured; the co-reactant by itself, from the clean face, goes on depositing its own metal"}, "°C": [100, 150, 200, 250, 300, 350, 400], "Ir in a cycle": [0.056, 2.8, 31, 26, 26, 28, 31], "Al in a cycle": [0, 2.8, 2.0, 0, 0.0092, 0.3, 1.7], "Ir from the precursor alone, with no sink for its carbon": [0, 0.011, 0.023, 0.34, 3.9, 24, 120], "Ir from the precursor alone, if its residues can form solids, and its carbon graphite, with no barrier": [0, 0.011, 0.023, 0.34, 3.9, 24, 120], "atoms from AlH(CH3)2 alone, in one dose after a long exposure of the clean face": [0, 0, 0, 0, 0, 0.17, 2.2], "still_changing_in_the_last_cycle": "100 °C", "where_the_layer_swings_from_cycle_to_cycle_so_that_the_last_ones'_mean_is_given": "475 to 500 °C", "C left in broken ligands by its first dose": [0, 0, 0, 0, 0, 0, 0], "at_100_°C_where_the_cycles_give_no_growth": {"left_on_each_nm2": {"Al(CH3)*": 7.5, "H*": 4.8, "Ir(CO)2*": 3.7, "AlH(CH3)*": 0.33}, "most_limiting_step": "Ir(CO)* → Ir* + CO*, in the dose and purge of AlH(CH3)2. Its barrier on the bare face is 0.62 eV. Made ten times faster both ways, it raises the growth a few cycles later from 0.055 to 0.16, the most of 19 tried that pile up no residue. Over the last 20 of 200 more cycles the mean growth is 0.17 with that haste, and 0.054 without. It makes a bare adatom, which real growth may not need."}}, "optB88-vdW": {"outcomes": {"50 °C": "no growth of IrAl", "75 to 100 °C": "no growth of IrAl, with solid C favoured", "125 to 325 °C": "self-limited growth, off the film's composition, with solid C favoured", "350 °C": "unlimited growth, off the film's composition, with solid C favoured; a dose converts or removes nearly all of the main solid within reach, so the amounts may depend on that assumed depth; the co-reactant by itself, from the clean face, goes on depositing its own metal", "375 to 650 °C": "unlimited growth, off the film's composition, with solid C favoured; the co-reactant by itself, from the clean face, goes on depositing its own metal"}, "°C": [100, 150, 200, 250, 300, 350, 400], "Ir in a cycle": [0.13, 6.3, 19, 19, 20, 25, 5.7], "Al in a cycle": [0, 1.9, 0.019, 0.026, 0.63, 9.6, 87], "Ir from the precursor alone, with no sink for its carbon": [0, 0, 0.016, 0.14, 1.5, 11, 61], "Ir from the precursor alone, if its residues can form solids, and its carbon graphite, with no barrier": [0, 0, 0.016, 0.14, 1.5, 11, 61], "atoms from AlH(CH3)2 alone, in one dose after a long exposure of the clean face": [0, 0, 0, 0, 1.1, 11, 90], "C left in broken ligands by its first dose": [0, 0, 0, 0, 0, 0, 0], "at_100_°C_where_the_cycles_give_no_growth": {"left_on_each_nm2": {"Al(CH3)*": 7.7, "Ir(CO)2*": 3.7, "H*": 1.1, "C2H2*": 0.054}, "most_limiting_step": "Ir(CO)* → Ir* + CO*, in the dose and purge of IrCl(CO)3. Its barrier on the bare face is 0.73 eV. Made ten times faster both ways, it raises the growth a few cycles later from 0.13 to 0.38, the most of 17 tried that pile up no residue. Over the last 20 of 200 more cycles the mean growth is 0.38 with that haste, and 0.13 without. It makes a bare adatom, which real growth may not need."}}, "RPBE": {"outcomes": {"50 to 75 °C": "no growth of IrAl, with solid C favoured", "100 to 350 °C": "self-limited growth, off the film's composition, with solid C favoured", "375 to 400 °C": "unlimited growth, off the film's composition, with solid C favoured", "425 to 450 °C": "unlimited growth, off the film's composition, with solid C favoured; the co-reactant by itself, from the clean face, goes on depositing its own metal", "475 to 575 °C": "the cycles deposit an excess of the co-reactant's metal, with solid C favoured; the co-reactant by itself, from the clean face, goes on depositing its own metal", "600 to 650 °C": "unlimited growth, off the film's composition, with solid C favoured; the co-reactant by itself, from the clean face, goes on depositing its own metal"}, "°C": [100, 150, 200, 250, 300, 350, 400], "Ir in a cycle": [0.23, 6.2, 18, 20, 22, 22, 20], "Al in a cycle": [0, 0, 0, 0, 0, 0.036, 0.49], "Ir from the precursor alone, with no sink for its carbon": [0.019, 0.015, 0.24, 0.75, 1.8, 4.7, 13], "Ir from the precursor alone, if its residues can form solids, and its carbon graphite, with no barrier": [0.019, 0.015, 0.24, 0.75, 1.8, 4.7, 13], "atoms from AlH(CH3)2 alone, in one dose after a long exposure of the clean face": [0, 0, 0, 0, 0, 0.061, 0.84], "C left in broken ligands by its first dose": [0, 0, 0, 0, 0, 0, 0], "at_75_°C_where_the_cycles_give_no_growth": {"left_on_each_nm2": {"Al(CH3)*": 6.5, "Ir(CO)2*": 3.7, "H*": 0.22}, "most_limiting_step": "Ir(CO)* → Ir* + CO*, in the dose and purge of AlH(CH3)2. Its barrier on the bare face is 0.85 eV. Made ten times faster both ways, it raises the growth a few cycles later from 0.021 to 0.059, the most of 20 tried that pile up no residue. Over the last 20 of 200 more cycles the mean growth is 0.059 with that haste, and 0.021 without. It makes a bare adatom, which real growth may not need."}}, "rev-vdW-DF2, if every adsorbate crowds every other": {"50 to 200 °C": "no growth of IrAl", "225 to 250 °C": "no growth of IrAl, with solid C favoured", "275 °C": "no growth of IrAl, with solid C favoured; the co-reactant by itself, from the clean face, goes on depositing its own metal", "300 °C": "self-limited growth, off the film's composition", "325 °C": "unlimited growth, off the film's composition", "350 °C": "unlimited growth, off the film's composition, with solid C favoured; the co-reactant by itself, from the clean face, goes on depositing its own metal", "375 to 400 °C": "unlimited growth, with solid C favoured; the co-reactant by itself, from the clean face, goes on depositing its own metal", "425 to 475 °C": "unlimited growth, off the film's composition, with solid C favoured; the co-reactant by itself, from the clean face, goes on depositing its own metal", "500 to 625 °C": "unlimited growth, off the film's composition; the co-reactant by itself, from the clean face, goes on depositing its own metal", "650 °C": "unlimited growth, off the film's composition, with solid C favoured; the co-reactant by itself, from the clean face, goes on depositing its own metal"}, "rev-vdW-DF2, if a metal atom can join or leave the film with one halogen, as at a kink": {"50 °C": "no growth of IrAl", "75 °C": "no growth of IrAl, with solid C favoured", "100 °C": "self-limited growth, off the film's composition, with solid C favoured", "125 °C": "self-limited growth, with solid C favoured", "150 to 300 °C": "self-limited growth, off the film's composition, with solid C favoured", "325 °C": "unlimited growth, off the film's composition, with solid C favoured", "350 °C": "unlimited growth, off the film's composition, with solid C favoured; a dose converts or removes nearly all of the main solid within reach, so the amounts may depend on that assumed depth; the co-reactant by itself, from the clean face, goes on depositing its own metal", "375 °C": "unlimited growth, with solid C favoured; the co-reactant by itself, from the clean face, goes on depositing its own metal", "400 to 650 °C": "unlimited growth, off the film's composition, with solid C favoured; the co-reactant by itself, from the clean face, goes on depositing its own metal"}}, "one_simulated_cycle": {"about": "Cycle 93 of rev-vdW-DF2's simulation at 200 °C, on each nm². Only the largest amounts are given.", "doses": [{"dose": "IrCl(CO)3", "gases_given_off_less_taken_up": {"CO(g)": 70, "IrCl(CO)3(g)": -23, "C2H2(g)": 2.2, "AlCl3(g)": 1.7, "Al(CH3)2Cl(g)": 1.6, "Al(CH3)Cl2(g)": 1.3, "CH4(g)": 1.1}, "left_after_its_purge": {"C2*": 4.4, "Cl*": 3.4, "AlCl3*": 3.2}, "change_in_solids": {"Ir(s)": 24, "IrAl(s)": -0.17}}, {"dose": "AlH(CH3)2", "gases_given_off_less_taken_up": {"H2(g)": 7.8, "[AlH(CH3)2]2(g)": -6.1, "Al(CH3)2Cl(g)": 4.4, "CH4(g)": 3.6, "Al(CH3)Cl2(g)": 3.0, "AlH(CH3)2(g)": -2.6, "Al(CH3)3(g)": 1.2}, "left_after_its_purge": {"Al(CH3)*": 7.8, "C2*": 4.5, "C2H2*": 1.2, "H*": 0.15}, "change_in_solids": {"IrAl(s)": 0.43, "Ir(s)": -0.43}}]}, "simulated_window_up_to_400_°C": {"rev-vdW-DF2": "none", "r²SCAN+rVV10": "none", "optB88-vdW": "none", "RPBE": "none", "agreement": "No functional has one.", "rev-vdW-DF2, if every adsorbate crowds every other": "none", "rev-vdW-DF2, if the steps whose tops weren't found have no barrier": "none", "rev-vdW-DF2, if a metal atom can join or leave the film with one halogen, as at a kink": "none", "self-limited growth, without the window's other conditions": {"rev-vdW-DF2": "100 to 300 °C", "r²SCAN+rVV10": "125 to 175 and 250 to 300 °C", "optB88-vdW": "125 to 325 °C", "RPBE": "100 to 350 °C"}}}